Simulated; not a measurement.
{"formula": "Pd23Pt6Sb", "space_group": "I4/mmm", "property": "core-level shift in X-ray photoemission", "of": {"line": "Pd 3d", "reference": "palladium, in space group 225"}, "method": {"name": "r²SCAN without spin–orbit coupling, with a core electron lifted to the Fermi level on one atom in a supercell of 120 atoms, and the valence electrons relaxed (ΔSCF). Our own script subtracts the reference crystal's result", "program": "VASP 6.6.1", "known_error": "Our only tests on magnets were ten lines of Fe, Co, Ni, NiO, Co₃Sn₂S₂, CuBi₂O₄ and VN (to which r²SCAN gives moments), of which divalent Cu's lay 1.5 eV below the measured one, and the others from 0.7 below to 0.4 above, while in ionic oxides without moments most lines were about 1 eV too high."}, "notes": ["The sites of Pd are numbered as the structure lists them, and a value without a site is the mean over its atoms.", "A positive shift is a higher binding energy than the reference's. The initial-state part is from the level's depth in the ground state, and the screening part is positive where the hole is screened less well than in the reference. Satellites, vibrations and surfaces are left out.", "The level's depth is from the crystal's own cell, and the screening part from two runs of the supercell with the same settings, with the hole and without. There the hole's atom is a species of its own, and the others may have softer PAW files.", "The reference was calculated at its measured structure.", "The remaining notes are on the crystal's structure and ground state.", "The magnetic orders were compared without spin–orbit coupling, which is strong on Pt, and can change which is lowest."], "caution": "The crystal's structure or ground state is in some doubt; see the notes after the results.", "structure": {"cell": {"a": 7.794, "c": 15.573}, "sites": [["Pd", "2a", 0, 0, 0], ["Pd", "4c", 0, 0.5, 0], ["Pd", "8f", 0.25, 0.25, 0.25], ["Pd", "16n", 0, 0.252, 0.1274], ["Pd", "16n", 0, 0.2536, 0.3713], ["Pt", "4e", 0, 0, 0.2487], ["Pt", "8h", 0.25, 0.25, 0], ["Sb", "2b", 0, 0, 0.5]], "relaxed_in": "r²SCAN", "starting_structure": "a calculated one from the Alexandria database"}, "values": {"binding_energy_from_the_fermi_level_eV": 335.29, "binding_energy_shift_eV": 0.21, "initial_state_part_eV": 0.08, "screening_part_eV": 0.13, "binding_energy_from_the_fermi_level_by_site_eV": {"Pd1": 335.05, "Pd2": 335.43, "Pd3": 335.23, "Pd4": 335.24, "Pd5": 335.36}, "binding_energy_shift_by_site_eV": {"Pd1": -0.03, "Pd2": 0.35, "Pd3": 0.15, "Pd4": 0.16, "Pd5": 0.28}, "initial_state_part_by_site_eV": {"Pd1": -0.15, "Pd2": 0.2, "Pd3": 0.02, "Pd4": 0.06, "Pd5": 0.11}, "screening_part_by_site_eV": {"Pd1": 0.12, "Pd2": 0.16, "Pd3": 0.13, "Pd4": 0.09, "Pd5": 0.17}, "counted_from": "the Fermi level", "reference_counted_from": "the Fermi level"}, "ground_state": {"method": "r²SCAN", "program": "our DFT code", "energy_above_hull_meV_per_atom": 85, "magnetic_order": "ferromagnetic", "kind_of_order_is_decided_in_this_method": false}, "notes_on_the_results": {"notes": ["The spins were started in the crystal's ferromagnetic order. The reference, palladium, is calculated with no moments allowed, so any shift includes what the moments themselves do. The calculated moment on Pd, if it is real, would split the line into a multiplet. That is left out, since the level is averaged over both spins, so a spectrum's tallest peak may lie elsewhere.", "The remaining notes are on the crystal's structure and ground state.", "The magnetic order is undecided, since the lowest states are too close to rank with confidence. DFT often gives a metal weak moments that the real one lacks, so this one's may not be real.", "Spin–orbit coupling takes the ground state's largest spin moment from 0.33 to 0.14 μB."]}, "run_times": {"this_property": ["VASP, r²SCAN ground state with its core levels, 2 runs: 15 s (1 atom, 24×24×24 k-mesh) and 2.6 h (30 atoms, 200 k-points, spin-polarised) on 16 vCPUs (AMD EPYC).", "VASP, r²SCAN ΔSCF core-level binding energy from a ground state and a core-hole run, 6 runs: from 4.9 min (27 atoms, 4×4×4 k-mesh) to 4.6 h (120 atoms, 18 k-points, spin-polarised) on 16 vCPUs, summing to 20 h.", "Together these used 354 vCPU-hours.", "Its runs, timed or not, include those on its reference."]}}